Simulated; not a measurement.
{"material": "amorphous La₀.₈Y₀.₂O₁.₅ on 4H-SiC", "family": "amorphous insulators on GaN and silicon carbide", "design": {"channel": "4H-SiC", "host": "La", "guest": "Y", "share": 0.2, "nitrogen": 0}, "what": "one periodic stack of partly crystallised La₀.₈Y₀.₂O₁.₅ and 4H-SiC(0001), with two interfaces", "formula": "La27Y7C120H24O63Si120", "method": "Quenched from the melt with the learned potential PET-MAD, and partly relaxed in r²SCAN with the channel's inner planes held. The barriers use this stack's line-up, HSE06 edges for the channel, and dielectric-dependent PBE0 edges for the vibrating glass. The channel is two mirrored halves, whose backs are capped with hydrogen and face each other across a gap.", "check_against_measurements": {"summary": "Barriers for holes were compared with 18 photoemission values from three groups, mostly of simple oxides on GaN. A change of insulator within one group's values was 0.63 eV off, against 1.03 eV for predicting no change, but among the metal oxides alone it was hardly better than predicting no change. Barriers for electrons failed the same check (1.6 eV off, no better than no change), and oxynitrides, the interface's own dipole and the other properties are unchecked.", "properties": {"barrier for holes": {"bar": "missed, with an error in a change of 0.63 eV, where 0.5 was allowed and predicting no change gives 1.03", "least_change_taken_as_resolved": "0.65 eV"}}, "failed": {"barrier for electrons": "an error in a change of 1.63 eV, against a bar of 0.50 and 1.60 for predicting no change"}}, "known_limit": "Against 12 measured cases on GaN and SiC, ten of this method's conduction edges were within about 0.8 eV, as often high as low. MgO's was about 3 eV too low, and that of an oxide of Al and Ti 1.5 eV too high. So a change in the barrier for electrons between insulators was no better than predicting none.", "caveats": ["By our own rule, a cell is partly crystallised if its cations' strongest Bragg peak is over half a perfect crystal's. Glassy ones have 0.15 to 0.4 of it, and some lie between.", "The hybrid's gaps of these glasses can miss those of real films by about 2 eV either way. Silica's is 9.9 eV against a measured 8.9 (Afanas'ev and Stesmans, 2000), and MgO's barriers on GaN are 2.3 eV for holes and 0.1 for electrons, against a measured 1.2 and 2.8 (Supardan and colleagues, 2019)."], "caution": "Some of these results are doubtful; see the notes after them.", "quench_ps": 13.8, "partly_crystallised": true, "strongest_bragg_peak_of_the_cations": 0.743, "barriers_ev": {"electrons": 0.548, "holes": 1.539}, "r2scan_gap_at_one_k_point_ev": 1.696, "largest_force_left_ev_angstrom": 0.145, "structure_from_learned_potential": {"lattice_angstrom": [[9.228, 5.328, 0.0], [-9.228, 5.328, 0.0], [0.0, 0.0, 46.263]], "sites_fractional": [["Si", 0.9988, 0.5002, 0.5944], ["Si", 0.171, 0.8341, 0.5928], ["Si", 0.0011, 0.0039, 0.5933], ["Si", 0.1693, 0.3356, 0.5934], ["Si", 0.3356, 0.6709, 0.5938], ["Si", 0.3329, 0.1666, 0.5882], ["Si", 0.4976, 0.5003, 0.5916], ["Si", 0.6691, 0.8362, 0.5931], ["Si", 0.5059, 0.0046, 0.5915], ["Si", 0.6596, 0.3317, 0.5917], ["Si", 0.8341, 0.6675, 0.5944], ["Si", 0.8342, 0.1729, 0.5941], ["C", 0.1665, 0.6663, 0.5795], ["C", 0.3355, 0.0001, 0.5782], ["C", 0.1655, 0.1681, 0.5784], ["C", 0.3329, 0.503, 0.5789], ["C", 0.5018, 0.8348, 0.5789], ["C", 0.4976, 0.3352, 0.577], ["C", 0.668, 0.6677, 0.5794], ["C", 0.8349, 0.0045, 0.5796], ["C", 0.6694, 0.1707, 0.578], ["C", 0.832, 0.5004, 0.5799], ["C", 0.0017, 0.8352, 0.58], ["C", 0.0022, 0.3359, 0.5797], ["Si", 0.1664, 0.6661, 0.5385], ["Si", 0.3335, 0.9998, 0.5375], ["Si", 0.1662, 0.1669, 0.5377], ["Si", 0.3329, 0.5008, 0.5382], ["Si", 0.5002, 0.8331, 0.5382], ["Si", 0.4995, 0.3336, 0.537], ["Si", 0.6672, 0.667, 0.5384], ["Si", 0.8335, 0.001, 0.5386], ["Si", 0.6678, 0.1674, 0.5378], ["Si", 0.8334, 0.5003, 0.5387], ["Si", 0.9998, 0.8332, 0.5387], ["Si", 0.0003, 0.3339, 0.5387], ["C", 0.1667, 0.5, 0.5244], ["C", 0.3333, 0.8333, 0.5244], ["C", 0.1667, 1.0, 0.5244], ["C", 0.3333, 0.3333, 0.5244], ["C", 0.5, 0.6667, 0.5244], ["C", 0.5, 0.1667, 0.5244], ["C", 0.6667, 0.5, 0.5244], ["C", 0.8333, 0.8333, 0.5244], ["C", 0.6667, 1.0, 0.5244], ["C", 0.8333, 0.3333, 0.5244], ["C", 0.0, 0.6667, 0.5244], ["C", 0.0, 0.1667, 0.5244], ["Si", 0.1667, 0.5, 0.4835], ["Si", 0.3333, 0.8333, 0.4835], ["Si", 0.1667, 1.0, 0.4835], ["Si", 0.3333, 0.3333, 0.4835], ["Si", 0.5, 0.6667, 0.4835], ["Si", 0.5, 0.1667, 0.4835], ["Si", 0.6667, 0.5, 0.4835], ["Si", 0.8333, 0.8333, 0.4835], ["Si", 0.6667, 1.0, 0.4835], ["Si", 0.8333, 0.3333, 0.4835], ["Si", 0.0, 0.6667, 0.4835], ["Si", 0.0, 0.1667, 0.4835], ["C", 0.1667, 0.6667, 0.4699], ["C", 0.3333, 0.0, 0.4699], ["C", 0.1667, 0.1667, 0.4699], ["C", 0.3333, 0.5, 0.4699], ["C", 0.5, 0.8333, 0.4699], ["C", 0.5, 0.3333, 0.4699], ["C", 0.6667, 0.6667, 0.4699], ["C", 0.8333, 0.0, 0.4699], ["C", 0.6667, 0.1667, 0.4699], ["C", 0.8333, 0.5, 0.4699], ["C", 0.0, 0.8333, 0.4699], ["C", 0.0, 0.3333, 0.4699], ["Si", 0.1667, 0.6667, 0.4291], ["Si", 0.3333, 0.0, 0.4291], ["Si", 0.1667, 0.1667, 0.4291], ["Si", 0.3333, 0.5, 0.4291], ["Si", 0.5, 0.8333, 0.4291], ["Si", 0.5, 0.3333, 0.4291], ["Si", 0.6667, 0.6667, 0.4291], ["Si", 0.8333, 0.0, 0.4291], ["Si", 0.6667, 0.1667, 0.4291], ["Si", 0.8333, 0.5, 0.4291], ["Si", 0.0, 0.8333, 0.4291], ["Si", 0.0, 0.3333, 0.4291], ["C", 1.0, 0.5, 0.4156], ["C", 0.1667, 0.8333, 0.4156], ["C", 0.0, 0.0, 0.4156], ["C", 0.1667, 0.3333, 0.4156], ["C", 0.3333, 0.6667, 0.4156], ["C", 0.3333, 0.1667, 0.4156], ["C", 0.5, 0.5, 0.4156], ["C", 0.6667, 0.8333, 0.4156], ["C", 0.5, 1.0, 0.4156], ["C", 0.6667, 0.3333, 0.4156], ["C", 0.8333, 0.6667, 0.4156], ["C", 0.8333, 0.1667, 0.4156], ["Si", 1.0, 0.5, 0.3747], ["Si", 0.1667, 0.8333, 0.3747], ["Si", 0.0, 0.0, 0.3747], ["Si", 0.1667, 0.3333, 0.3747], ["Si", 0.3333, 0.6667, 0.3747], ["Si", 0.3333, 0.1667, 0.3747], ["Si", 0.5, 0.5, 0.3747], ["Si", 0.6667, 0.8333, 0.3747], ["Si", 0.5, 1.0, 0.3747], ["Si", 0.6667, 0.3333, 0.3747], ["Si", 0.8333, 0.6667, 0.3747], ["Si", 0.8333, 0.1667, 0.3747], ["C", 0.1667, 0.6667, 0.361], ["C", 0.3333, 0.0, 0.361], ["C", 0.1667, 0.1667, 0.361], ["C", 0.3333, 0.5, 0.361], ["C", 0.5, 0.8333, 0.361], ["C", 0.5, 0.3333, 0.361], ["C", 0.6667, 0.6667, 0.361], ["C", 0.8333, 0.0, 0.361], ["C", 0.6667, 0.1667, 0.361], ["C", 0.8333, 0.5, 0.361], ["C", 0.0, 0.8333, 0.361], ["C", 0.0, 0.3333, 0.361], ["H", 0.1667, 0.6667, 0.3379], ["H", 0.3333, 0.0, 0.3379], ["H", 0.1667, 0.1667, 0.3379], ["H", 0.3333, 0.5, 0.3379], ["H", 0.5, 0.8333, 0.3379], ["H", 0.5, 0.3333, 0.3379], ["H", 0.6667, 0.6667, 0.3379], ["H", 0.8333, 0.0, 0.3379], ["H", 0.6667, 0.1667, 0.3379], ["H", 0.8333, 0.5, 0.3379], ["H", 0.0, 0.8333, 0.3379], ["H", 0.0, 0.3333, 0.3379], ["Si", 0.0015, 0.5017, 0.9992], ["Si", 0.1661, 0.8409, 0.9991], ["Si", 0.9988, 0.9992, 0.0043], ["Si", 0.1611, 0.3304, 0.9995], ["Si", 0.3346, 0.6669, 0.998], ["Si", 0.3337, 0.1715, 0.9996], ["Si", 0.5043, 0.5018, 0.9995], ["Si", 0.6678, 0.8284, 0.9996], ["Si", 0.4979, 0.0027, 0.9987], ["Si", 0.6695, 0.334, 0.998], ["Si", 0.836, 0.6676, 0.9992], ["Si", 0.8295, 0.1608, 0.9994], ["C", 0.1689, 0.6709, 0.0122], ["C", 0.3332, 0.0038, 0.0133], ["C", 0.167, 0.1686, 0.0143], ["C", 0.3324, 0.499, 0.0123], ["C", 0.5007, 0.8342, 0.0121], ["C", 0.5025, 0.3346, 0.0131], ["C", 0.6687, 0.6656, 0.0141], ["C", 0.8307, 0.9974, 0.0143], ["C", 0.6659, 0.1661, 0.013], ["C", 0.8347, 0.5004, 0.0129], ["C", 0.9997, 0.8327, 0.0146], ["C", 0.9964, 0.3317, 0.0132], ["Si", 0.1673, 0.6676, 0.0536], ["Si", 0.3336, 0.0007, 0.0541], ["Si", 0.1668, 0.167, 0.0549], ["Si", 0.3331, 0.5001, 0.0537], ["Si", 0.4998, 0.8334, 0.0536], ["Si", 0.5008, 0.3336, 0.0539], ["Si", 0.667, 0.6662, 0.0544], ["Si", 0.8327, 0.9995, 0.0549], ["Si", 0.6665, 0.1667, 0.0539], ["Si", 0.8333, 0.4997, 0.0538], ["Si", 0.9999, 0.833, 0.0549], ["Si", 0.9991, 0.3332, 0.054], ["C", 0.1667, 0.5, 0.0679], ["C", 0.3333, 0.8333, 0.0679], ["C", 0.1667, 1.0, 0.0679], ["C", 0.3333, 0.3333, 0.0679], ["C", 0.5, 0.6667, 0.0679], ["C", 0.5, 0.1667, 0.0679], ["C", 0.6667, 0.5, 0.0679], ["C", 0.8333, 0.8333, 0.0679], ["C", 0.6667, 1.0, 0.0679], ["C", 0.8333, 0.3333, 0.0679], ["C", 0.0, 0.6667, 0.0679], ["C", 0.0, 0.1667, 0.0679], ["Si", 0.1667, 0.5, 0.1088], ["Si", 0.3333, 0.8333, 0.1088], ["Si", 0.1667, 1.0, 0.1088], ["Si", 0.3333, 0.3333, 0.1088], ["Si", 0.5, 0.6667, 0.1088], ["Si", 0.5, 0.1667, 0.1088], ["Si", 0.6667, 0.5, 0.1088], ["Si", 0.8333, 0.8333, 0.1088], ["Si", 0.6667, 1.0, 0.1088], ["Si", 0.8333, 0.3333, 0.1088], ["Si", 0.0, 0.6667, 0.1088], ["Si", 0.0, 0.1667, 0.1088], ["C", 0.1667, 0.6667, 0.1225], ["C", 0.3333, 0.0, 0.1225], ["C", 0.1667, 0.1667, 0.1225], ["C", 0.3333, 0.5, 0.1225], ["C", 0.5, 0.8333, 0.1225], ["C", 0.5, 0.3333, 0.1225], ["C", 0.6667, 0.6667, 0.1225], ["C", 0.8333, 0.0, 0.1225], ["C", 0.6667, 0.1667, 0.1225], ["C", 0.8333, 0.5, 0.1225], ["C", 0.0, 0.8333, 0.1225], ["C", 0.0, 0.3333, 0.1225], ["Si", 0.1667, 0.6667, 0.1633], ["Si", 0.3333, 0.0, 0.1633], ["Si", 0.1667, 0.1667, 0.1633], ["Si", 0.3333, 0.5, 0.1633], ["Si", 0.5, 0.8333, 0.1633], ["Si", 0.5, 0.3333, 0.1633], ["Si", 0.6667, 0.6667, 0.1633], ["Si", 0.8333, 0.0, 0.1633], ["Si", 0.6667, 0.1667, 0.1633], ["Si", 0.8333, 0.5, 0.1633], ["Si", 0.0, 0.8333, 0.1633], ["Si", 0.0, 0.3333, 0.1633], ["C", 1.0, 0.5, 0.1768], ["C", 0.1667, 0.8333, 0.1768], ["C", 0.0, 0.0, 0.1768], ["C", 0.1667, 0.3333, 0.1768], ["C", 0.3333, 0.6667, 0.1768], ["C", 0.3333, 0.1667, 0.1768], ["C", 0.5, 0.5, 0.1768], ["C", 0.6667, 0.8333, 0.1768], ["C", 0.5, 1.0, 0.1768], ["C", 0.6667, 0.3333, 0.1768], ["C", 0.8333, 0.6667, 0.1768], ["C", 0.8333, 0.1667, 0.1768], ["Si", 1.0, 0.5, 0.2177], ["Si", 0.1667, 0.8333, 0.2177], ["Si", 0.0, 0.0, 0.2177], ["Si", 0.1667, 0.3333, 0.2177], ["Si", 0.3333, 0.6667, 0.2177], ["Si", 0.3333, 0.1667, 0.2177], ["Si", 0.5, 0.5, 0.2177], ["Si", 0.6667, 0.8333, 0.2177], ["Si", 0.5, 1.0, 0.2177], ["Si", 0.6667, 0.3333, 0.2177], ["Si", 0.8333, 0.6667, 0.2177], ["Si", 0.8333, 0.1667, 0.2177], ["C", 0.1667, 0.6667, 0.2313], ["C", 0.3333, 0.0, 0.2313], ["C", 0.1667, 0.1667, 0.2313], ["C", 0.3333, 0.5, 0.2313], ["C", 0.5, 0.8333, 0.2313], ["C", 0.5, 0.3333, 0.2313], ["C", 0.6667, 0.6667, 0.2313], ["C", 0.8333, 0.0, 0.2313], ["C", 0.6667, 0.1667, 0.2313], ["C", 0.8333, 0.5, 0.2313], ["C", 0.0, 0.8333, 0.2313], ["C", 0.0, 0.3333, 0.2313], ["H", 0.1667, 0.6667, 0.2545], ["H", 0.3333, 0.0, 0.2545], ["H", 0.1667, 0.1667, 0.2545], ["H", 0.3333, 0.5, 0.2545], ["H", 0.5, 0.8333, 0.2545], ["H", 0.5, 0.3333, 0.2545], ["H", 0.6667, 0.6667, 0.2545], ["H", 0.8333, 0.0, 0.2545], ["H", 0.6667, 0.1667, 0.2545], ["H", 0.8333, 0.5, 0.2545], ["H", 0.0, 0.8333, 0.2545], ["H", 0.0, 0.3333, 0.2545], ["La", 0.383, 0.7006, 0.8661], ["La", 0.1733, 0.5015, 0.6617], ["O", 0.069, 0.9653, 0.8478], ["O", 0.7419, 0.3578, 0.8544], ["O", 0.8437, 0.8962, 0.9126], ["O", 0.5848, 0.6799, 0.8449], ["O", 0.4885, 0.488, 0.6265], ["La", 0.0787, 0.2698, 0.7244], ["O", 0.8482, 0.6789, 0.9646], ["O", 0.4446, 0.4361, 0.7824], ["O", 0.5154, 0.5106, 0.9644], ["O", 0.49, 0.0088, 0.9634], ["O", 0.0925, 0.2477, 0.9084], ["O", 0.8435, 0.0571, 0.7215], ["O", 0.2466, 0.0221, 0.6793], ["O", 0.6272, 0.3208, 0.6259], ["O", 0.5073, 0.6695, 0.9077], ["O", 0.1362, 0.653, 0.7793], ["La", 0.8614, 0.8478, 0.732], ["La", 0.0734, 0.0484, 0.9372], ["O", 0.8316, 0.651, 0.8264], ["La", 0.4498, 0.7313, 0.7294], ["La", 0.8892, 0.1071, 0.795], ["O", 0.012, 0.5059, 0.964], ["O", 0.9633, 0.3118, 0.7628], ["La", 0.4361, 0.9142, 0.7967], ["O", 0.3352, 0.6653, 0.9621], ["La", 0.1372, 0.2309, 0.8588], ["O", 0.2437, 0.5111, 0.7407], ["O", 0.6296, 0.6562, 0.7378], ["O", 0.2219, 0.1829, 0.7452], ["O", 0.0666, 0.5382, 0.9037], ["O", 0.2719, 0.9948, 0.786], ["La", 0.8313, 0.844, 0.8636], ["La", 0.9595, 0.5709, 0.8631], ["O", 0.9713, 0.4139, 0.6984], ["O", 0.1343, 0.242, 0.8064], ["O", 0.6737, 0.8189, 0.9647], ["La", 0.9207, 0.3159, 0.9303], ["La", 0.2179, 0.495, 0.7928], ["O", 0.3254, 0.181, 0.9645], ["O", 0.0117, 0.0142, 0.6286], ["La", 0.2792, 0.0032, 0.7317], ["O", 0.8308, 0.1843, 0.6292], ["La", 0.767, 0.3572, 0.6639], ["Y", 0.1816, 0.7057, 0.9371], ["Y", 0.6964, 0.1421, 0.86], ["O", 0.5529, 0.8054, 0.6832], ["La", 0.3949, 0.8988, 0.6645], ["La", 0.6334, 0.649, 0.6618], ["La", 0.2862, 0.9845, 0.8661], ["O", 0.6697, 0.0915, 0.789], ["La", 0.5832, 0.4487, 0.8624], ["O", 0.4528, 0.7155, 0.785], ["La", 0.0433, 0.7951, 0.8003], ["O", 0.6459, 0.1282, 0.6856], ["O", 0.665, 0.1465, 0.9066], ["O", 0.2614, 0.0783, 0.9084], ["O", 0.6754, 0.8376, 0.628], ["O", 0.5789, 0.4154, 0.6825], ["Y", 0.7041, 0.6571, 0.9309], ["O", 0.494, 0.9579, 0.8474], ["Y", 0.3134, 0.2141, 0.795], ["O", 0.0399, 0.7835, 0.7378], ["O", 0.3688, 0.2332, 0.8426], ["O", 0.3361, 0.6768, 0.6292], ["La", 0.7745, 0.0164, 0.6665], ["O", 0.8624, 0.8784, 0.7833], ["O", 0.1457, 0.3131, 0.9645], ["O", 0.8715, 0.1023, 0.8476], ["O", 0.1867, 0.8396, 0.6279], ["O", 0.2253, 0.4761, 0.8468], ["O", 0.6707, 0.3281, 0.9629], ["O", 0.9937, 0.4947, 0.6298], ["O", 0.1771, 0.7559, 0.8412], ["O", 0.8394, 0.674, 0.63], ["La", 0.6344, 0.6586, 0.7962], ["La", 0.3352, 0.4467, 0.931], ["O", 0.8008, 0.6297, 0.8883], ["O", 0.3473, 0.8345, 0.904], ["O", 0.5142, 0.2325, 0.742], ["La", 0.3576, 0.2671, 0.6544], ["La", 0.6896, 0.1661, 0.7386], ["La", 0.463, 0.403, 0.7297], ["O", 0.8229, 0.1387, 0.9644], ["O", 0.2403, 0.711, 0.6991], ["O", 0.2808, 0.3756, 0.6879], ["O", 0.1815, 0.333, 0.6284], ["La", 0.5853, 0.9095, 0.9305], ["O", 0.8541, 0.8357, 0.6818], ["O", 0.157, 0.8566, 0.9643], ["O", 0.512, 0.392, 0.9095], ["Y", 0.4906, 0.1947, 0.9334], ["Y", 0.0344, 0.8652, 0.655], ["Y", 0.0775, 0.5921, 0.7332], ["O", 0.5138, 0.0123, 0.6261], ["O", 0.4623, 0.944, 0.7428]]}, "structure_after_r2scan": {"lattice_angstrom": [[9.228, 5.328, 0.0], [-9.228, 5.328, 0.0], [0.0, 0.0, 46.263]], "sites_fractional": [["Si", 0.9987, 0.4985, 0.5944], ["Si", 0.1691, 0.8314, 0.5926], ["Si", 0.0008, 0.0007, 0.5936], ["Si", 0.1694, 0.3356, 0.5932], ["Si", 0.3344, 0.6696, 0.5938], ["Si", 0.3333, 0.1652, 0.5823], ["Si", 0.4964, 0.5004, 0.5918], ["Si", 0.6686, 0.8343, 0.5934], ["Si", 0.5067, 0.0039, 0.5921], ["Si", 0.6607, 0.3303, 0.5916], ["Si", 0.834, 0.6656, 0.5943], ["Si", 0.8341, 0.1704, 0.5944], ["C", 0.1659, 0.665, 0.5794], ["C", 0.3354, 0.9988, 0.5782], ["C", 0.1659, 0.1667, 0.5786], ["C", 0.3326, 0.5025, 0.5788], ["C", 0.5016, 0.8342, 0.5793], ["C", 0.498, 0.3348, 0.5771], ["C", 0.6675, 0.6661, 0.5796], ["C", 0.8353, 0.0027, 0.58], ["C", 0.6694, 0.1691, 0.5783], ["C", 0.832, 0.4989, 0.58], ["C", 0.0012, 0.8336, 0.5799], ["C", 0.0016, 0.3339, 0.5799], ["Si", 0.1658, 0.6654, 0.5386], ["Si", 0.3337, 0.9987, 0.5369], ["Si", 0.1654, 0.1667, 0.537], ["Si", 0.3328, 0.5013, 0.5383], ["Si", 0.5006, 0.8331, 0.5385], ["Si", 0.5004, 0.3345, 0.5364], ["Si", 0.6669, 0.6669, 0.5386], ["Si", 0.8333, 0.0003, 0.5388], ["Si", 0.6683, 0.1671, 0.5381], ["Si", 0.8337, 0.4999, 0.5388], ["Si", 0.9992, 0.8324, 0.5387], ["Si", 0.0002, 0.3339, 0.5388], ["C", 0.1667, 0.5, 0.5244], ["C", 0.3333, 0.8333, 0.5244], ["C", 0.1667, 1.0, 0.5244], ["C", 0.3333, 0.3333, 0.5244], ["C", 0.5, 0.6667, 0.5244], ["C", 0.5, 0.1667, 0.5244], ["C", 0.6667, 0.5, 0.5244], ["C", 0.8333, 0.8333, 0.5244], ["C", 0.6667, 1.0, 0.5244], ["C", 0.8333, 0.3333, 0.5244], ["C", 0.0, 0.6667, 0.5244], ["C", 0.0, 0.1667, 0.5244], ["Si", 0.1667, 0.5, 0.4835], ["Si", 0.3333, 0.8333, 0.4835], ["Si", 0.1667, 1.0, 0.4835], ["Si", 0.3333, 0.3333, 0.4835], ["Si", 0.5, 0.6667, 0.4835], ["Si", 0.5, 0.1667, 0.4835], ["Si", 0.6667, 0.5, 0.4835], ["Si", 0.8333, 0.8333, 0.4835], ["Si", 0.6667, 1.0, 0.4835], ["Si", 0.8333, 0.3333, 0.4835], ["Si", 0.0, 0.6667, 0.4835], ["Si", 0.0, 0.1667, 0.4835], ["C", 0.1667, 0.6667, 0.4699], ["C", 0.3333, 0.0, 0.4699], ["C", 0.1667, 0.1667, 0.4699], ["C", 0.3333, 0.5, 0.4699], ["C", 0.5, 0.8333, 0.4699], ["C", 0.5, 0.3333, 0.4699], ["C", 0.6667, 0.6667, 0.4699], ["C", 0.8333, 0.0, 0.4699], ["C", 0.6667, 0.1667, 0.4699], ["C", 0.8333, 0.5, 0.4699], ["C", 0.0, 0.8333, 0.4699], ["C", 0.0, 0.3333, 0.4699], ["Si", 0.1667, 0.6667, 0.4291], ["Si", 0.3333, 0.0, 0.4291], ["Si", 0.1667, 0.1667, 0.4291], ["Si", 0.3333, 0.5, 0.4291], ["Si", 0.5, 0.8333, 0.4291], ["Si", 0.5, 0.3333, 0.4291], ["Si", 0.6667, 0.6667, 0.4291], ["Si", 0.8333, 0.0, 0.4291], ["Si", 0.6667, 0.1667, 0.4291], ["Si", 0.8333, 0.5, 0.4291], ["Si", 0.0, 0.8333, 0.4291], ["Si", 0.0, 0.3333, 0.4291], ["C", 1.0, 0.5, 0.4156], ["C", 0.1667, 0.8333, 0.4156], ["C", 0.0, 0.0, 0.4156], ["C", 0.1667, 0.3333, 0.4156], ["C", 0.3333, 0.6667, 0.4156], ["C", 0.3333, 0.1667, 0.4156], ["C", 0.5, 0.5, 0.4156], ["C", 0.6667, 0.8333, 0.4156], ["C", 0.5, 1.0, 0.4156], ["C", 0.6667, 0.3333, 0.4156], ["C", 0.8333, 0.6667, 0.4156], ["C", 0.8333, 0.1667, 0.4156], ["Si", 1.0, 0.5, 0.3747], ["Si", 0.1667, 0.8333, 0.3747], ["Si", 0.0, 0.0, 0.3747], ["Si", 0.1667, 0.3333, 0.3747], ["Si", 0.3333, 0.6667, 0.3747], ["Si", 0.3333, 0.1667, 0.3747], ["Si", 0.5, 0.5, 0.3747], ["Si", 0.6667, 0.8333, 0.3747], ["Si", 0.5, 1.0, 0.3747], ["Si", 0.6667, 0.3333, 0.3747], ["Si", 0.8333, 0.6667, 0.3747], ["Si", 0.8333, 0.1667, 0.3747], ["C", 0.1667, 0.6667, 0.361], ["C", 0.3333, 0.0, 0.361], ["C", 0.1667, 0.1667, 0.361], ["C", 0.3333, 0.5, 0.361], ["C", 0.5, 0.8333, 0.361], ["C", 0.5, 0.3333, 0.361], ["C", 0.6667, 0.6667, 0.361], ["C", 0.8333, 0.0, 0.361], ["C", 0.6667, 0.1667, 0.361], ["C", 0.8333, 0.5, 0.361], ["C", 0.0, 0.8333, 0.361], ["C", 0.0, 0.3333, 0.361], ["H", 0.1667, 0.6667, 0.3379], ["H", 0.3333, 0.0, 0.3379], ["H", 0.1667, 0.1667, 0.3379], ["H", 0.3333, 0.5, 0.3379], ["H", 0.5, 0.8333, 0.3379], ["H", 0.5, 0.3333, 0.3379], ["H", 0.6667, 0.6667, 0.3379], ["H", 0.8333, 0.0, 0.3379], ["H", 0.6667, 0.1667, 0.3379], ["H", 0.8333, 0.5, 0.3379], ["H", 0.0, 0.8333, 0.3379], ["H", 0.0, 0.3333, 0.3379], ["Si", 0.9998, 0.5003, 0.9991], ["Si", 0.1667, 0.8392, 0.9993], ["Si", 0.9973, 0.9978, 0.0098], ["Si", 0.1598, 0.3306, 0.9995], ["Si", 0.3337, 0.6657, 0.9982], ["Si", 0.3345, 0.1691, 0.9995], ["Si", 0.5029, 0.5001, 0.9996], ["Si", 0.6659, 0.826, 0.9997], ["Si", 0.498, 0.0009, 0.9989], ["Si", 0.6676, 0.3322, 0.9981], ["Si", 0.8332, 0.6653, 0.9994], ["Si", 0.8293, 0.1615, 0.9997], ["C", 0.1676, 0.6694, 0.0123], ["C", 0.333, 0.0021, 0.0134], ["C", 0.1658, 0.1666, 0.0138], ["C", 0.3316, 0.4977, 0.0123], ["C", 0.5002, 0.8329, 0.0123], ["C", 0.501, 0.3332, 0.0131], ["C", 0.6673, 0.6642, 0.0142], ["C", 0.8298, 0.9964, 0.0144], ["C", 0.6654, 0.1651, 0.0131], ["C", 0.8333, 0.4991, 0.0128], ["C", 0.999, 0.8317, 0.0145], ["C", 0.996, 0.3314, 0.0133], ["Si", 0.1674, 0.6674, 0.0535], ["Si", 0.3341, 0.0005, 0.054], ["Si", 0.1676, 0.1675, 0.0553], ["Si", 0.3329, 0.5001, 0.0536], ["Si", 0.4995, 0.8328, 0.0536], ["Si", 0.501, 0.3332, 0.0538], ["Si", 0.6662, 0.6654, 0.0543], ["Si", 0.8315, 0.9992, 0.0555], ["Si", 0.6664, 0.167, 0.0538], ["Si", 0.8325, 0.4991, 0.0537], ["Si", 0.9997, 0.8319, 0.0555], ["Si", 0.999, 0.3336, 0.054], ["C", 0.1667, 0.5, 0.0679], ["C", 0.3333, 0.8333, 0.0679], ["C", 0.1667, 1.0, 0.0679], ["C", 0.3333, 0.3333, 0.0679], ["C", 0.5, 0.6667, 0.0679], ["C", 0.5, 0.1667, 0.0679], ["C", 0.6667, 0.5, 0.0679], ["C", 0.8333, 0.8333, 0.0679], ["C", 0.6667, 1.0, 0.0679], ["C", 0.8333, 0.3333, 0.0679], ["C", 0.0, 0.6667, 0.0679], ["C", 0.0, 0.1667, 0.0679], ["Si", 0.1667, 0.5, 0.1088], ["Si", 0.3333, 0.8333, 0.1088], ["Si", 0.1667, 1.0, 0.1088], ["Si", 0.3333, 0.3333, 0.1088], ["Si", 0.5, 0.6667, 0.1088], ["Si", 0.5, 0.1667, 0.1088], ["Si", 0.6667, 0.5, 0.1088], ["Si", 0.8333, 0.8333, 0.1088], ["Si", 0.6667, 1.0, 0.1088], ["Si", 0.8333, 0.3333, 0.1088], ["Si", 0.0, 0.6667, 0.1088], ["Si", 0.0, 0.1667, 0.1088], ["C", 0.1667, 0.6667, 0.1225], ["C", 0.3333, 0.0, 0.1225], ["C", 0.1667, 0.1667, 0.1225], ["C", 0.3333, 0.5, 0.1225], ["C", 0.5, 0.8333, 0.1225], ["C", 0.5, 0.3333, 0.1225], ["C", 0.6667, 0.6667, 0.1225], ["C", 0.8333, 0.0, 0.1225], ["C", 0.6667, 0.1667, 0.1225], ["C", 0.8333, 0.5, 0.1225], ["C", 0.0, 0.8333, 0.1225], ["C", 0.0, 0.3333, 0.1225], ["Si", 0.1667, 0.6667, 0.1633], ["Si", 0.3333, 0.0, 0.1633], ["Si", 0.1667, 0.1667, 0.1633], ["Si", 0.3333, 0.5, 0.1633], ["Si", 0.5, 0.8333, 0.1633], ["Si", 0.5, 0.3333, 0.1633], ["Si", 0.6667, 0.6667, 0.1633], ["Si", 0.8333, 0.0, 0.1633], ["Si", 0.6667, 0.1667, 0.1633], ["Si", 0.8333, 0.5, 0.1633], ["Si", 0.0, 0.8333, 0.1633], ["Si", 0.0, 0.3333, 0.1633], ["C", 1.0, 0.5, 0.1768], ["C", 0.1667, 0.8333, 0.1768], ["C", 0.0, 0.0, 0.1768], ["C", 0.1667, 0.3333, 0.1768], ["C", 0.3333, 0.6667, 0.1768], ["C", 0.3333, 0.1667, 0.1768], ["C", 0.5, 0.5, 0.1768], ["C", 0.6667, 0.8333, 0.1768], ["C", 0.5, 1.0, 0.1768], ["C", 0.6667, 0.3333, 0.1768], ["C", 0.8333, 0.6667, 0.1768], ["C", 0.8333, 0.1667, 0.1768], ["Si", 1.0, 0.5, 0.2177], ["Si", 0.1667, 0.8333, 0.2177], ["Si", 0.0, 0.0, 0.2177], ["Si", 0.1667, 0.3333, 0.2177], ["Si", 0.3333, 0.6667, 0.2177], ["Si", 0.3333, 0.1667, 0.2177], ["Si", 0.5, 0.5, 0.2177], ["Si", 0.6667, 0.8333, 0.2177], ["Si", 0.5, 1.0, 0.2177], ["Si", 0.6667, 0.3333, 0.2177], ["Si", 0.8333, 0.6667, 0.2177], ["Si", 0.8333, 0.1667, 0.2177], ["C", 0.1667, 0.6667, 0.2313], ["C", 0.3333, 0.0, 0.2313], ["C", 0.1667, 0.1667, 0.2313], ["C", 0.3333, 0.5, 0.2313], ["C", 0.5, 0.8333, 0.2313], ["C", 0.5, 0.3333, 0.2313], ["C", 0.6667, 0.6667, 0.2313], ["C", 0.8333, 0.0, 0.2313], ["C", 0.6667, 0.1667, 0.2313], ["C", 0.8333, 0.5, 0.2313], ["C", 0.0, 0.8333, 0.2313], ["C", 0.0, 0.3333, 0.2313], ["H", 0.1667, 0.6667, 0.2545], ["H", 0.3333, 0.0, 0.2545], ["H", 0.1667, 0.1667, 0.2545], ["H", 0.3333, 0.5, 0.2545], ["H", 0.5, 0.8333, 0.2545], ["H", 0.5, 0.3333, 0.2545], ["H", 0.6667, 0.6667, 0.2545], ["H", 0.8333, 0.0, 0.2545], ["H", 0.6667, 0.1667, 0.2545], ["H", 0.8333, 0.5, 0.2545], ["H", 0.0, 0.8333, 0.2545], ["H", 0.0, 0.3333, 0.2545], ["La", 0.381, 0.6872, 0.8663], ["La", 0.1729, 0.4917, 0.6616], ["O", 0.0675, 0.9473, 0.8481], ["O", 0.7419, 0.3453, 0.8548], ["O", 0.8455, 0.8854, 0.9126], ["O", 0.5836, 0.6625, 0.8452], ["O", 0.4846, 0.4834, 0.6267], ["La", 0.0737, 0.254, 0.7243], ["O", 0.8494, 0.6806, 0.9649], ["O", 0.4418, 0.4203, 0.783], ["O", 0.5148, 0.5085, 0.9645], ["O", 0.4892, 0.0044, 0.9636], ["O", 0.0928, 0.2351, 0.9083], ["O", 0.8383, 0.041, 0.726], ["O", 0.2472, 0.0116, 0.6795], ["O", 0.6242, 0.3195, 0.6256], ["O", 0.5075, 0.6623, 0.9084], ["O", 0.1496, 0.6443, 0.7792], ["La", 0.8598, 0.8307, 0.7327], ["La", 0.0746, 0.0367, 0.9366], ["O", 0.8317, 0.6358, 0.8269], ["La", 0.4513, 0.7207, 0.7297], ["La", 0.8904, 0.0947, 0.7931], ["O", 0.0098, 0.502, 0.9639], ["O", 0.9617, 0.3209, 0.7596], ["La", 0.4407, 0.9047, 0.7968], ["O", 0.334, 0.6646, 0.9624], ["La", 0.1358, 0.215, 0.8584], ["O", 0.2518, 0.4923, 0.7403], ["O", 0.6287, 0.638, 0.7375], ["O", 0.208, 0.1575, 0.7454], ["O", 0.0719, 0.5298, 0.9042], ["O", 0.2706, 0.9787, 0.7868], ["La", 0.8291, 0.8294, 0.8632], ["La", 0.9575, 0.5585, 0.8638], ["O", 0.9732, 0.3976, 0.6966], ["O", 0.1327, 0.2298, 0.8055], ["O", 0.6756, 0.8184, 0.965], ["La", 0.9234, 0.308, 0.9305], ["La", 0.2275, 0.4851, 0.7934], ["O", 0.3252, 0.1774, 0.9644], ["O", 0.018, 0.0123, 0.6289], ["La", 0.2743, 0.9826, 0.7325], ["O", 0.8291, 0.1784, 0.6297], ["La", 0.7655, 0.3406, 0.6628], ["Y", 0.1799, 0.7011, 0.9372], ["Y", 0.6992, 0.1302, 0.8594], ["O", 0.5513, 0.7915, 0.683], ["La", 0.3917, 0.8859, 0.6643], ["La", 0.6365, 0.6386, 0.6616], ["La", 0.2858, 0.97, 0.8658], ["O", 0.6753, 0.0878, 0.7898], ["La", 0.5804, 0.4344, 0.8624], ["O", 0.4604, 0.7063, 0.7857], ["La", 0.044, 0.7766, 0.7999], ["O", 0.6482, 0.1176, 0.6861], ["O", 0.67, 0.1364, 0.9064], ["O", 0.2528, 0.0569, 0.9089], ["O", 0.6747, 0.8331, 0.6284], ["O", 0.5725, 0.4014, 0.6821], ["Y", 0.7042, 0.6515, 0.931], ["O", 0.4952, 0.9457, 0.8479], ["Y", 0.3117, 0.1979, 0.7948], ["O", 0.0317, 0.7581, 0.7398], ["O", 0.3673, 0.2162, 0.8425], ["O", 0.3324, 0.6728, 0.6293], ["La", 0.7721, 0.0045, 0.6669], ["O", 0.8608, 0.8618, 0.784], ["O", 0.1435, 0.3104, 0.9646], ["O", 0.8719, 0.0888, 0.8462], ["O", 0.188, 0.8405, 0.6275], ["O", 0.23, 0.4616, 0.8472], ["O", 0.6654, 0.3243, 0.963], ["O", 0.994, 0.4917, 0.6299], ["O", 0.1776, 0.7385, 0.8416], ["O", 0.8411, 0.6718, 0.63], ["La", 0.6358, 0.6417, 0.7964], ["La", 0.3331, 0.4369, 0.931], ["O", 0.7982, 0.6155, 0.8893], ["O", 0.3472, 0.8271, 0.9044], ["O", 0.5038, 0.216, 0.7432], ["La", 0.356, 0.2575, 0.6542], ["La", 0.6881, 0.16, 0.7392], ["La", 0.4537, 0.3869, 0.7296], ["O", 0.8231, 0.1358, 0.9651], ["O", 0.2378, 0.6977, 0.7002], ["O", 0.2757, 0.3548, 0.6872], ["O", 0.1816, 0.3281, 0.6281], ["La", 0.5818, 0.9016, 0.9306], ["O", 0.8576, 0.8331, 0.6821], ["O", 0.1552, 0.8535, 0.9645], ["O", 0.5005, 0.374, 0.9091], ["Y", 0.4888, 0.1848, 0.9337], ["Y", 0.0358, 0.8598, 0.6552], ["Y", 0.073, 0.5673, 0.7348], ["O", 0.5099, 0.0132, 0.6266], ["O", 0.4641, 0.933, 0.7431]]}, "definitions": "The barrier for holes is the channel's valence edge less the insulator's, and that for electrons is the insulator's conduction edge less the channel's. By our own rule, the glass's valence edge passes over one filled level for every 20 anions, which in oxides usually puts it 0.2 to 0.7 eV under the highest, and with nitrogen can put it further. Its conduction edge passes over up to as many empty levels that are spread over fewer than ten atoms.", "notes_on_the_results": {"caveats": ["Half or more of this design's stacks partly crystallised, so its mean barriers aren't those of a wholly amorphous insulator."]}, "run_times": ["r²SCAN and HSE06 on the channel's crystal (8 atoms): 8 s on 16 vCPUs (Intel Xeon).", "melt, quench and vibrations of the glass with PET-MAD, 6 runs (90 atoms): 1,531 to 1,682 s each on 4 vCPUs (AMD EPYC).", "r²SCAN relaxation of the glass in the DFT code, 6 runs (90 atoms): 115 to 492 s each on 16 vCPUs (AMD EPYC).", "levels of the glass in the DFT code, once with HSE06 and twice with dielectric-dependent PBE0, 6 runs (90 atoms): 257 to 524 s each on 16 vCPUs (AMD EPYC, Intel Xeon).", "melt and quench of the insulator on the channel with PET-MAD, 10 runs (265 atoms): 1,105 to 1,538 s each on 16 vCPUs (AMD EPYC).", "r²SCAN relaxation of the stack in the DFT code, 10 runs (361 atoms): 191 to 703 s each on 16 vCPUs (AMD EPYC, Intel Xeon)."]}